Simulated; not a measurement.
{"formula": "TbFe(CN)6·4H2O", "space_group": "Cmcm", "property": "orbital make-up of the electronic states", "method": {"name": "r²SCAN+rVV10, with Löwdin's projections of the states", "program": "our DFT code", "known_error": "In our tests on 61 crystals, our DFT code and VASP agreed within 0.05 eV on a centre and 1 point on a share nine times in ten, but another choice of orbitals often changes a share by 10 to 60% of itself, and typically moves a centre by 0.1 eV, or by 0.3 for an early metal's d and 0.7 for a metal's p."}, "notes": ["Our DFT code projects the states on free atoms' orbitals, made orthogonal by Löwdin's method, and our own script averages over energy, so counts and shares are approximate.", "A shell's centre is the mean energy of the middle 80% of its filled states, over all its element's atoms, and its marks are the means around their 10% and 90% points. Its count includes its share of the bonds, so a formally empty shell has one too.", "What a shell has below the lowest energy that is counted, as in the 2s bands of N, O and F, is left out, so its count can be short.", "Energies are from the valence-band top, and states are counted down to −12 eV. A shell may have gaps between its marks, so its centre is a mean and needn't be a level. Weight in a distant band can pull a mark far out, and the centre too.", "The shares of the highest filled and the lowest empty state are means over any states that are degenerate with them. Those within 0.3 eV can differ, since a flatter band nearby can outweigh that state.", "The rest of the states lies in shells that aren't named, such as most elements' outer s, or in no orbital, as between the atoms. Most metals' empty p shells aren't projected on, so their neighbours' counts and shares take in part of that weight.", "The d shell of Tb is wide enough to take in part of the neighbours' states, so its weight in the filled states can be too high.", "The remaining notes are on the crystal's structure and ground state.", "Tb is calculated as trivalent, with its 4f electrons held in the core, so their moment and levels are left out. Its PAW file is pslibrary's, regenerated with an added f projector that was set by agreement with VASP.", "Tb's filled 4f level can really lie above the anions' bands, and narrow the gap greatly.", "Without a U, the gap in r²SCAN+rVV10 of a compound with moments on an open d shell can be several times too narrow.", "r²SCAN+rVV10 can choose the wrong magnetic order, or give one to a crystal that really has none."], "caution": "The crystal's structure or ground state is in some doubt; see the notes after the results.", "values": {"filled_shells": {"Tb 5d": {"electrons_per_atom": 1.3, "centre_eV": -4.11, "lower_mark_eV": -6.1, "upper_mark_eV": -2.4}, "Fe 3d": {"electrons_per_atom": 6.6, "centre_eV": -2.29, "lower_mark_eV": -5.6, "upper_mark_eV": -0.1}, "C 2p": {"electrons_per_atom": 2.5, "centre_eV": -3.45, "lower_mark_eV": -6.5, "upper_mark_eV": -1.9}, "O 2p": {"electrons_per_atom": 5.0, "centre_eV": -4.36, "lower_mark_eV": -7.9, "upper_mark_eV": -1.8}, "N 2p": {"electrons_per_atom": 3.6, "centre_eV": -3.06, "lower_mark_eV": -5.5, "upper_mark_eV": -1.6}, "H 1s": {"electrons_per_atom": 0.4, "centre_eV": -7.46, "lower_mark_eV": -8.0, "upper_mark_eV": -4.7}}, "shares_within_0.3_eV_of_the_valence_band_top_percent": {"Fe 3d": 72, "N 2p": 25, "O 2p": 1, "C 2p": 1, "the rest": 1}, "shares_within_0.3_eV_of_the_conduction_band_bottom_percent": {"Fe 3d": 73, "N 2p": 24, "C 2p": 1, "the rest": 1}, "shares_of_the_highest_filled_state_percent": {"Fe 3d": 71, "N 2p": 26, "C 2p": 1, "O 2p": 1, "the rest": 1}, "shares_of_the_lowest_empty_state_percent": {"Fe 3d": 72, "N 2p": 23, "C 2p": 2, "Tb 5d": 1, "the rest": 1}}, "structure": {"cell": {"a": 7.35, "b": 12.605, "c": 13.34}, "sites": [["Tb", "4c", 0, 0.3208, 0.25], ["Fe", "4a", 0, 0, 0], ["C", "8f", 0, 0.1387, 0.0544], ["C", "16h", 0.186, 0.0461, 0.589], ["O", "8f", 0, 0.3466, 0.6028], ["O", "8g", 0.2466, 0.7094, 0.25], ["N", "8f", 0, 0.2233, 0.0893], ["N", "16h", 0.1988, 0.4244, 0.1415], ["H", "8f", 0, 0.3158, 0.5358], ["H", "8f", 0, 0.4228, 0.5943], ["H", "16h", 0.1731, 0.3079, 0.691]], "relaxed_in": "r²SCAN+rVV10", "starting_structure": "a calculated one from the Open Quantum Materials Database"}, "ground_state": {"method": "r²SCAN+rVV10", "program": "our DFT code", "energy_above_hull_meV_per_atom": 261, "magnetic_order_without_4f_moments": "antiferromagnetic", "kind_of_order_is_decided_in_this_method": false}, "notes_on_the_results": {"notes": ["The remaining notes are on the crystal's structure and ground state.", "The magnetic order is undecided, since the lowest states are too close to rank with confidence.", "The gap depends on the order: in r²SCAN+rVV10 and on the same k-points, another state, with a net moment of 1.0 μB per formula unit, has a gap that is 0.12 eV narrower."]}, "run_times": {"this_property": ["Our DFT code, r²SCAN+rVV10 single point with density of states (52 atoms, 75 k-points, 405-point k-mesh for the density of states, spin-polarised): 4.9 min on 16 vCPUs (AMD EPYC)."]}}